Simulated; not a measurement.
{"series": "The ions of WOₙ(NH2), in the gas", "what_changes": "the number of O ligands, n", "about": "These values are gathered from the members' own records, and the series may have further members that aren't given here. A pair of members is compared in the methods that have both. The methods disagree on it if two put it in opposite orders, each by more than any stated margin, and it's otherwise too close to tell if one is within that margin. Signs are counted likewise. A percentage is null where the mean size is within the margin. Agreement between methods doesn't show that they're right.", "quantities": [{"quantity": "the vertical ionisation energy, in eV", "methods_and_checks": ["Single points in PySCF, in a triple-zeta basis with diffuse functions (quadruple zeta for CCSD(T)), on ωB97X-D3(BJ) structures, with a shared spin–orbit shift and, unless the value is vertical, zero-point energy. A member may never have been made. The check that follows covers only the members that are marked as within it. On 24 measured vertical ionisation energies of transition metals' compounds (d⁰ and d¹⁰ halides and oxides, metallocenes and two carbonyls), ωB97M-V is off by a mean of 0.22 eV (2.3%), which passes the limit of 5% that was set beforehand, as do its trends."], "members": [{"member": "W(NH2)", "note": "The methods disagree on the spin of W(NH2): the sextet is lower in PBE0-D3(BJ) and r²SCAN-D4, by up to 0.19 eV. The relaxed W(NH2) is taken as the quartet in every method.", "ωB97M-V": 6.98, "PBE0-D3(BJ)": 6.61, "r²SCAN-D4": 6.49, "B2GP-PLYP-D3(BJ)": 6.83, "CCSD(T)": 6.9}, {"member": "WO(NH2)", "ωB97M-V": 8.27, "PBE0-D3(BJ)": 8.32, "r²SCAN-D4": 8.24, "B2GP-PLYP-D3(BJ)": 8.13, "CCSD(T)": 8.22}, {"member": "WO2(NH2)", "ωB97M-V": 9.32, "PBE0-D3(BJ)": 9.29, "r²SCAN-D4": 9.24, "B2GP-PLYP-D3(BJ)": 9.02, "CCSD(T)": 9.12}], "agreement": {"margin": 0.05, "all methods": {"on_each_member's_sign": {"agree": 3, "disagree": 0}, "on_each_pair's_order": {"agree": 3, "disagree": 0}}, "PBE0-D3(BJ) against ωB97M-V": {"on_each_member's_sign": {"agree": 3, "disagree": 0}, "on_each_pair's_order": {"agree": 3, "disagree": 0}, "mean_difference": -0.117, "mean_absolute_difference_as_percent_of_the_mean_size": 1.8, "mean_absolute_difference_in_changes_between_members_as_percent_of_their_mean_size": 17.9}, "r²SCAN-D4 against ωB97M-V": {"on_each_member's_sign": {"agree": 3, "disagree": 0}, "on_each_pair's_order": {"agree": 3, "disagree": 0}, "mean_difference": -0.2, "mean_absolute_difference_as_percent_of_the_mean_size": 2.4, "mean_absolute_difference_in_changes_between_members_as_percent_of_their_mean_size": 19.7}, "B2GP-PLYP-D3(BJ) against ωB97M-V": {"on_each_member's_sign": {"agree": 3, "disagree": 0}, "on_each_pair's_order": {"agree": 3, "disagree": 0}, "mean_difference": -0.197, "mean_absolute_difference_as_percent_of_the_mean_size": 2.4, "mean_absolute_difference_in_changes_between_members_as_percent_of_their_mean_size": 6.8}, "CCSD(T) against ωB97M-V": {"on_each_member's_sign": {"agree": 3, "disagree": 0}, "on_each_pair's_order": {"agree": 3, "disagree": 0}, "mean_difference": -0.11, "mean_absolute_difference_as_percent_of_the_mean_size": 1.3, "mean_absolute_difference_in_changes_between_members_as_percent_of_their_mean_size": 6.4}}}, {"quantity": "the adiabatic ionisation energy, in eV", "methods_and_checks": ["Single points in PySCF, in a triple-zeta basis with diffuse functions (quadruple zeta for CCSD(T)), on ωB97X-D3(BJ) structures, with a shared spin–orbit shift and, unless the value is vertical, zero-point energy. A member may never have been made. Each ion has the lowest form that any start reached. Other isomers weren't searched for, and may lie lower. The check that follows covers only the members that are marked as within it. On 23 measured adiabatic ionisation energies of transition metals' compounds (small oxides, carbonyls, Cp compounds and three monofluorides), ωB97M-V is off by a mean of 0.22 eV (2.9%), which passes the limit of 5% that was set beforehand, as do its trends."], "members": [{"member": "W(NH2)", "note": "The methods disagree on the spin of W(NH2): the sextet is lower in PBE0-D3(BJ) and r²SCAN-D4, by up to 0.19 eV. The relaxed W(NH2) is taken as the quartet in every method.", "ωB97M-V": 6.98, "PBE0-D3(BJ)": 6.6, "r²SCAN-D4": 6.48, "B2GP-PLYP-D3(BJ)": 6.83, "CCSD(T)": 6.9}, {"member": "WO(NH2)", "note": "The singlet of WO(NH2)⁺ lies too close to its triplet to be sure of its spin.", "ωB97M-V": 7.7, "PBE0-D3(BJ)": 7.67, "r²SCAN-D4": 7.6, "B2GP-PLYP-D3(BJ)": 7.54, "CCSD(T)": 7.68}, {"member": "WO2(NH2)", "ωB97M-V": 8.76, "PBE0-D3(BJ)": 8.64, "r²SCAN-D4": 8.58, "B2GP-PLYP-D3(BJ)": 8.44, "CCSD(T)": 8.58}], "agreement": {"margin": 0.05, "all methods": {"on_each_member's_sign": {"agree": 3, "disagree": 0}, "on_each_pair's_order": {"agree": 3, "disagree": 0}}, "PBE0-D3(BJ) against ωB97M-V": {"on_each_member's_sign": {"agree": 3, "disagree": 0}, "on_each_pair's_order": {"agree": 3, "disagree": 0}, "mean_difference": -0.177, "mean_absolute_difference_as_percent_of_the_mean_size": 2.3, "mean_absolute_difference_in_changes_between_members_as_percent_of_their_mean_size": 19.7}, "r²SCAN-D4 against ωB97M-V": {"on_each_member's_sign": {"agree": 3, "disagree": 0}, "on_each_pair's_order": {"agree": 3, "disagree": 0}, "mean_difference": -0.26, "mean_absolute_difference_as_percent_of_the_mean_size": 3.3, "mean_absolute_difference_in_changes_between_members_as_percent_of_their_mean_size": 22.5}, "B2GP-PLYP-D3(BJ) against ωB97M-V": {"on_each_member's_sign": {"agree": 3, "disagree": 0}, "on_each_pair's_order": {"agree": 3, "disagree": 0}, "mean_difference": -0.21, "mean_absolute_difference_as_percent_of_the_mean_size": 2.7, "mean_absolute_difference_in_changes_between_members_as_percent_of_their_mean_size": 9.6}, "CCSD(T) against ωB97M-V": {"on_each_member's_sign": {"agree": 3, "disagree": 0}, "on_each_pair's_order": {"agree": 3, "disagree": 0}, "mean_difference": -0.0933, "mean_absolute_difference_as_percent_of_the_mean_size": 1.2, "mean_absolute_difference_in_changes_between_members_as_percent_of_their_mean_size": 9.0}}}, {"quantity": "the adiabatic electron affinity, in eV", "methods_and_checks": ["Single points in PySCF, in a triple-zeta basis with diffuse functions (quadruple zeta for CCSD(T)), on ωB97X-D3(BJ) structures, with a shared spin–orbit shift and, unless the value is vertical, zero-point energy. A member may never have been made. Each ion has the lowest form that any start reached. Other isomers weren't searched for, and may lie lower. The check that follows covers only the members that are marked as within it. On 36 measured adiabatic electron affinities of transition metals' compounds (mostly oxides and carbonyls, with only two halides), ωB97M-V is off by a mean of 0.20 eV (9.8%), which passes the limit of 12% that was set beforehand, as do its trends."], "members": [{"member": "W(NH2)", "note": "The methods disagree on the spin of W(NH2): the sextet is lower in PBE0-D3(BJ) and r²SCAN-D4, by up to 0.19 eV. The relaxed W(NH2) is taken as the quartet in every method. In r²SCAN-D4 the adiabatic affinity is above the vertical detachment energy, by up to 0.17 eV in electronic energy, which a method's own lowest structures and states couldn't give. These are single points on ωB97X-D3(BJ)'s, so at least one of the two values is poor there.", "ωB97M-V": 0.52, "PBE0-D3(BJ)": 0.61, "r²SCAN-D4": 0.69, "B2GP-PLYP-D3(BJ)": 0.46, "CCSD(T)": 0.59}, {"member": "WO(NH2)", "note": "The methods disagree on the spin of WO(NH2)⁻: the singlet is lower in r²SCAN-D4, by up to 0.02 eV. The relaxed WO(NH2)⁻ is taken as the triplet in every method.", "ωB97M-V": 1.34, "PBE0-D3(BJ)": 1.08, "r²SCAN-D4": 0.96, "B2GP-PLYP-D3(BJ)": 1.24, "CCSD(T)": 1.31}, {"member": "WO2(NH2)", "ωB97M-V": 1.89, "PBE0-D3(BJ)": 1.72, "r²SCAN-D4": 1.63, "B2GP-PLYP-D3(BJ)": 1.8, "CCSD(T)": 1.91}], "agreement": {"margin": 0.05, "all methods": {"on_each_member's_sign": {"agree": 3, "disagree": 0}, "on_each_pair's_order": {"agree": 3, "disagree": 0}}, "PBE0-D3(BJ) against ωB97M-V": {"on_each_member's_sign": {"agree": 3, "disagree": 0}, "on_each_pair's_order": {"agree": 3, "disagree": 0}, "mean_difference": -0.113, "mean_absolute_difference_as_percent_of_the_mean_size": 13.9, "mean_absolute_difference_in_changes_between_members_as_percent_of_their_mean_size": 25.5}, "r²SCAN-D4 against ωB97M-V": {"on_each_member's_sign": {"agree": 3, "disagree": 0}, "on_each_pair's_order": {"agree": 3, "disagree": 0}, "mean_difference": -0.157, "mean_absolute_difference_as_percent_of_the_mean_size": 21.6, "mean_absolute_difference_in_changes_between_members_as_percent_of_their_mean_size": 40.1}, "B2GP-PLYP-D3(BJ) against ωB97M-V": {"on_each_member's_sign": {"agree": 3, "disagree": 0}, "on_each_pair's_order": {"agree": 3, "disagree": 0}, "mean_difference": -0.0833, "mean_absolute_difference_as_percent_of_the_mean_size": 6.7, "mean_absolute_difference_in_changes_between_members_as_percent_of_their_mean_size": 2.9}, "CCSD(T) against ωB97M-V": {"on_each_member's_sign": {"agree": 3, "disagree": 0}, "on_each_pair's_order": {"agree": 3, "disagree": 0}, "mean_difference": 0.02, "mean_absolute_difference_as_percent_of_the_mean_size": 3.2, "mean_absolute_difference_in_changes_between_members_as_percent_of_their_mean_size": 7.3}}}, {"quantity": "the peak of the total cross section for ionisation by electrons, in Å²", "methods_and_checks": ["The binary-encounter-Bethe (BEB) model, on PySCF's Hartree–Fock orbitals with its threshold moved to DFT's ionisation energy, or on G₀W₀'s levels from ωB97X-D3(BJ). Both have core potentials beyond Ne. On 1 measured peak cross section of a transition metal's compound, BEB on Hartree–Fock's levels is off by 0.30 Å² (2.0%), but that is too few to judge."], "members": [{"member": "W(NH2)", "note": "The methods disagree on the spin of W(NH2): the sextet is lower in PBE0-D3(BJ) and r²SCAN-D4, by up to 0.19 eV. The relaxed W(NH2) is taken as the quartet in every method.", "BEB on Hartree–Fock's levels": 8.6, "BEB on G₀W₀'s levels": 10.7}, {"member": "WO(NH2)", "BEB on Hartree–Fock's levels": 8.66, "BEB on G₀W₀'s levels": 10.2}, {"member": "WO2(NH2)", "BEB on Hartree–Fock's levels": 8.96, "BEB on G₀W₀'s levels": 10.6}], "agreement": {"BEB on G₀W₀'s levels against BEB on Hartree–Fock's levels": {"on_each_member's_sign": {"agree": 3, "disagree": 0}, "on_each_pair's_order": {"agree": 1, "disagree": 2}, "mean_difference": 1.76, "mean_absolute_difference_as_percent_of_the_mean_size": 20.1, "mean_absolute_difference_in_changes_between_members_as_percent_of_their_mean_size": 155.6}}}, {"quantity": "the mean static electronic polarisability, in Å³", "methods_and_checks": ["ωB97M-V without its VV10 term, in PySCF, with all electrons in x2c-TZVPPall and diffuse functions. The polarisability is the electronic part alone, from the dipole in small static fields. The check that follows covers only the members that are marked as within it. On 16 measured polarisabilities (of hydrides, halides, three metallocenes and OsO4), ωB97M-V is off by a mean of 0.31 Å³ (3.6%), which passes the limit of 6% that was set beforehand, as do its trends."], "members": [{"member": "W(NH2)", "note": "The methods disagree on the spin of W(NH2): the sextet is lower in PBE0-D3(BJ) and r²SCAN-D4, by up to 0.19 eV. The relaxed W(NH2) is taken as the quartet in every method.", "ωB97M-V": 12.5}, {"member": "WO(NH2)", "ωB97M-V": 8.68}, {"member": "WO2(NH2)", "ωB97M-V": 8.07}]}]}